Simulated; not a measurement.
{"material": "amorphous Al₅₁Mg₂₉Y₂₀ oxynitride with 11% N", "nominal_atomic_percent": {"Al": 22.33, "Mg": 12.7, "N": 6.18, "O": 50.04, "Y": 8.76}, "how_its_cells_were_made": "The learned potential PET-MAD-S 1.6 cooled 6 melts of about 98 atoms (starting temperature 3300 to 4200 K) at 74 to 92 K/ps, with its pressure corrected to DFT's, to 45% of their starting temperature, and then to 300 K in a few ps. VASP, in r²SCAN+rVV10 without spin, then relaxed each glass's atoms and volume at 0 K. Springs kept the hot anions from pairing. So fast a quench leaves more disorder than a real glass has, and the composition may really crystallise or unmix.", "cell": "Number 3 of 6. One cell's values scatter about the glass's.", "atoms_in_the_cell": {"Al": 21, "Mg": 12, "N": 6, "O": 48, "Y": 9}, "structure": {"method": "A learned potential's quench, last relaxed in r²SCAN+rVV10 by our DFT code.", "cubic_cell_side_angstrom": 10.395, "positions_angstrom": {"Al": [[0.73, 6.32, 2.15], [3.93, 7.48, 6.72], [0.01, 1.64, 8.73], [1.65, 9.05, 8.75], [4.45, 1.92, 6.59], [3.05, 6.53, 3.97], [9.86, 10.24, 1.43], [5.6, 6.66, 1.99], [9.74, 0.61, 4.06], [9.54, 6.97, 9.67], [4.28, 0.35, 9.45], [3.13, 4.62, 5.62], [0.37, 3.25, 5.73], [1.35, 0.69, 6.34], [5.4, 4.77, 7.6], [4.9, 1.04, 2.18], [9.08, 5.87, 5.03], [7.52, 9.29, 2.43], [4.82, 8.94, 4.02], [2.95, 3.64, 2.36], [3.73, 5.68, 10.17]], "Mg": [[6.8, 0.84, 4.38], [6.29, 9.87, 7.23], [0.17, 8.21, 4.15], [4.84, 2.99, 10.21], [6.52, 8.09, 10.19], [8.34, 5.94, 2.05], [7.69, 2.6, 2.13], [2.71, 3.27, 8.15], [6.49, 7.65, 5.29], [1.84, 1.07, 0.42], [0.04, 3.07, 2.5], [7.39, 6.48, 7.46]], "N": [[4.18, 1.83, 8.39], [2.83, 6.41, 5.75], [3.97, 10.04, 2.91], [0.69, 10.03, 5.01], [4.59, 3.79, 6.27], [4.59, 7.23, 3.37]], "O": [[8.04, 0.38, 7.84], [0.44, 2.3, 4.29], [6.6, 9.18, 4.02], [10.04, 5.43, 8.92], [5.94, 1.14, 6.13], [7.24, 2.8, 4.1], [9.39, 1.36, 2.4], [4.76, 8.77, 5.83], [2.57, 5.17, 8.82], [0.97, 0.03, 7.92], [8.29, 9.56, 0.76], [9.02, 4.03, 1.33], [9.93, 7.19, 5.93], [2.69, 7.99, 7.86], [3.51, 4.21, 0.79], [7.33, 5.95, 5.05], [7.01, 7.69, 1.78], [1.72, 4.04, 6.47], [6.45, 5.13, 2.17], [4.38, 2.56, 2.99], [6.74, 2.64, 0.31], [2.14, 6.56, 0.65], [3.28, 4.7, 3.82], [7.15, 4.42, 7.57], [9.88, 6.72, 0.95], [8.52, 0.66, 5.28], [5.35, 6.52, 7.2], [1.38, 2.56, 9.4], [0.13, 8.1, 8.74], [8.87, 2.6, 8.85], [5.77, 9.76, 9.26], [1.22, 9.95, 1.8], [10.17, 0.66, 10.22], [0.09, 1.96, 6.89], [5.17, 4.77, 9.34], [2.89, 1.36, 5.82], [9.43, 4.31, 5.75], [6.65, 0.66, 2.3], [1.86, 2.26, 1.97], [2.77, 9.78, 9.91], [9.23, 9.38, 3.1], [7.46, 8.32, 6.82], [9.73, 6.28, 3.44], [7.8, 6.8, 9.4], [1.23, 4.64, 2.24], [4.25, 1.21, 0.59], [4.77, 7.06, 0.44], [1.72, 7.4, 3.16]], "Y": [[5.81, 4.29, 4.13], [9.33, 9.37, 6.77], [1.03, 4.52, 10.37], [2.25, 0.81, 3.61], [7.7, 0.83, 9.9], [2.94, 8.48, 1.47], [1.16, 6.29, 7.37], [8.0, 2.42, 6.66], [7.83, 4.3, 9.76]]}}, "density": {"method": "The volume that VASP's r²SCAN+rVV10 gave after the learned potential's quench.", "known_error": "It was 4% from the measured density (root mean square) in 45 oxide glasses and dense films.", "g_per_cm3": 3.71}, "thermal_conductivity": {"method": "Calculated by the harmonic theory of Allen and Feldman, in r²SCAN+rVV10 without spin, by our plane-wave PAW DFT code. That relaxed the cell's atoms again at its volume, to 0.003 eV/Å, and found its force constants by perturbation theory, at 500 eV and Γ. They were interpolated to 4×4×4 wavevectors, with the long-ranged forces of the Born charges. A mode's diffusivity sums its couplings to the others by the heat flux, and we gave that sum's delta function a Gaussian's standard deviation of 1.4 meV, which is four spacings of the lower half of the modes. The modes have Bose–Einstein statistics, and the structure is frozen at every temperature. Anharmonicity, the long free paths of sound waves, any electrons' heat and a film's interfaces are left out.", "known_error": "It usually reads low, and it failed its check on films. For about 55 bulk oxide glasses at room temperature, it gave a median 0.8 of the measured value, and 0.65 to 1.1 for eight in ten. About a quarter of those were measured as diffusivities, which we multiplied by our own heat capacities. For 19 oxide and nitride films the median was 0.8 too, but that range was 0.5 to 1.6, and it predicted the changes between one laboratory's films no better than assuming none. In–Zn and In–Ga–Zn oxides read 0.45 to 0.75, and no oxide of Hf or Zr could be checked. Other temperatures are nearly unchecked, and the cold values can be much lower still, as Si₃N₄'s was at 100 K.", "at_300_k_w_per_m_k": 1.21, "along_x_y_and_z_at_300_k_w_per_m_k": [1.2, 1.17, 1.25], "by_temperature_w_per_m_k": {"100 K": 0.497, "150 K": 0.767, "200 K": 0.966, "250 K": 1.11, "300 K": 1.21, "400 K": 1.33, "500 K": 1.4, "600 K": 1.45}}, "dielectric_response": {"method": "Perturbation theory in r²SCAN+rVV10 by our DFT code, on a shifted 2×2×2 mesh, with the ions' part from the harmonic modes at Γ. One soft mode can dominate that part in a cell.", "known_error": "These weren't themselves checked against measurements. In 356 oxide cells both constants were a median 2% above those of a method in VASP, whose static constant erred by about 25% against measured oxides. That one was 1.6 to 1.8 times too high for five of nine films with much La or Zr, and only 0.4 to 0.6 of the four highest measured constants, those of Nb₂O₅, SrTa₂O₆, LaLuO₃ and a bismuth borate.", "electronic_dielectric_constant": 3.32, "static_dielectric_constant": 12.1, "mean_born_charges_e": {"Al": 2.59, "Mg": 2.05, "N": -2.33, "O": -2.03, "Y": 3.61}}, "run_times": ["r²SCAN+rVV10 relaxation, perturbation theory with a field and Allen–Feldman sums in our DFT code (96 atoms): 395 s on 16 vCPUs (AMD EPYC)."]}